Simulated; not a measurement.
{"formula": "SrSeF6", "space_group": "Fm-3m", "property": "electric field gradients and quadrupole couplings", "method": {"name": "r²SCAN", "program": "dft", "known_error": "In our tests on 74 crystals, 83 quadrupole couplings of various elements lay typically 10% from the measured ones, and within 25% four times in five, though small ones can be far off."}, "notes": ["The gradients are for atoms at rest. Vzz is the tensor's principal value of largest size.", "The remaining notes are on the crystal's structure and ground state.", "The gap of a halide in r²SCAN is typically 25 to 35% too narrow, by our tests."], "values": {"sites": {"Sr": {"Vzz_1e21_V_per_m2": 0.0}, "Se": {"Vzz_1e21_V_per_m2": 0.0}, "F": {"Vzz_1e21_V_per_m2": 13.9, "asymmetry": 0.0, "Vzz_axis": "along ⟨100⟩ (towards a neighbouring Se)"}}}, "structure": {"cell": {"a": 8.703}, "sites": [["Sr", "4a", 0, 0, 0], ["Se", "4b", 0.5, 0.5, 0.5], ["F", "24e", 0.2773, 0, 0]], "relaxed_in": "r²SCAN", "starting_structure": "a calculated one, made by putting other elements into a structure from the Materials Project or the Crystallography Open Database and relaxing it with the learned potential PET-OMat"}, "ground_state": {"method": "r²SCAN", "program": "dft", "energy_above_hull_meV_per_atom": 116, "magnetic_order": "none"}, "notes_on_the_results": {"notes": ["Among the atoms of F, Vzz lies along 3 different directions.", "By Löwdin's projections, F's p orbital along the axis of Vzz holds 1.70 electrons, and the two across it 1.93 each on average. These counts move charge from anions to cations, so they compare only between sites with like neighbours, and to about 0.03 electron. In our tests such counts followed large changes of a gradient, but not always those of about 10%."]}, "run_times": {"this_property": ["r²SCAN single point with electric field gradients (8 atoms, 6×6×6 k-mesh): 3 s on 4 vCPUs (AMD EPYC).", "r²SCAN single point (8 atoms, 6×6×6 k-mesh): 5 s on 4 vCPUs (Intel Xeon).", "Together these used 32 vCPU-seconds."]}}